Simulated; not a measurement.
{"formula": "MgPt2O6", "space_group": "P-31m", "property": "Bader charges", "method": {"name": "r²SCAN, with Bader's analysis of the density", "program": "our DFT code", "known_error": "In our tests on over 100 crystals, our DFT code's and VASP's mean charges of an element differed by 0.01 e in the median, and by about 0.3 e at most, in perchlorates, where our DFT code's match a calculation with all the electrons."}, "notes": ["A Bader charge is not an oxidation state: in a salt it's usually smaller, and in an alloy it also counts how the atoms share the space.", "Our own script averages the atoms' charges, and gives any maximum of the density on a bond between two like atoms of a non-metal or metalloid to those atoms.", "Electrons between the atoms, as in an electride, count as an atom's unless the density has a maximum there.", "The values leave out spin–orbit coupling.", "The remaining notes are on the crystal's structure and ground state.", "Without a U, r²SCAN can turn an insulating oxide or halide with moments into a metal.", "r²SCAN can give a metal moments that are too large, or that the real one lacks, and can choose the wrong order."], "caution": "The crystal's structure or ground state is in some doubt; see the notes after the results.", "values": {"mean_charges_e": {"Mg": 1.78, "Pt": 1.81, "O": -0.9}, "mean_basin_volumes_Å3": {"Mg": 4.9, "Pt": 11.8, "O": 11.8}}, "structure": {"cell": {"a": 5.145, "c": 4.316}, "sites": [["Mg", "1a", 0, 0, 0], ["Pt", "2d", "1/3", "2/3", 0.5], ["O", "6k", 0.3473, 0, 0.2578]], "relaxed_in": "r²SCAN", "starting_structure": "a calculated one from the Alexandria database"}, "ground_state": {"method": "r²SCAN", "program": "our DFT code", "energy_above_hull_meV_per_atom": 91, "magnetic_order": "ferromagnetic"}, "notes_on_the_results": {"notes": ["The remaining notes are on the crystal's structure and ground state.", "The Pt ions lie on a symmetry axis and, by a rough count from the net moment, may have their d level partly filled, and no run started from a Jahn–Teller distortion that alternates from ion to ion. So r²SCAN could have missed a gap that needs such a distortion, or an order of the orbitals or charges.", "Spin–orbit coupling takes the ground state's density of states at the Fermi level from 0.26 to 0.38 per eV per atom."]}, "run_times": {"this_property": ["Our DFT code, r²SCAN single point with Bader charges (9 atoms, 1,200 k-points, spin-polarised): 26 s on 16 vCPUs (AMD EPYC)."]}}